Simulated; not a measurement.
{"formula": "Ru3Rh6Pt2", "space_group": "P-1", "property": "plasma frequency and Fermi velocity", "method": {"name": "r²SCAN", "program": "The DFT code and BoltzTraP2 26.3.1", "known_error": "In our tests on 28 metals, its plasma frequencies missed the measured ones by 13% in the median and were mostly too high, most of all in the magnets Fe and FeSn, at 1.7 and 2.6 times the measured."}, "notes": ["The sums over the Fermi surface are at 300 K, without spin–orbit coupling. The plasma frequency is Drude's, unscreened. All electrons are taken to have one mean free path λ, which isn't calculated. Correlations that make electrons heavier are left out."], "caution": "Some of these results are doubtful; see the notes after them.", "structure": {"cell": {"a": 4.674, "b": 6.046, "c": 6.043, "alpha": 107.63, "beta": 104.98, "gamma": 97.44}, "sites": [["Ru", "1a", 0, 0, 0], ["Ru", "2i", 0.3669, 0.2808, 0.4519], ["Rh", "2i", 0.1824, 0.6416, 0.7278], ["Rh", "2i", 0.2775, 0.4531, 0.0953], ["Rh", "2i", 0.4579, 0.0891, 0.8205], ["Pt", "2i", 0.0905, 0.8173, 0.3617]], "relaxed_in": "r²SCAN", "starting_structure": "a calculated one from the Alexandria database"}, "values": {"plasma_frequency_eV": 5.68, "rms_fermi_velocity_1e5_m_per_s": 4.04, "resistivity_times_mean_free_path_1e-16_ohm_m2": 6.73, "lowest_plasma_frequency_eV": 5.29, "highest_plasma_frequency_eV": 6.13, "resistivity_times_mean_free_path_along_best_axis_1e-16_ohm_m2": 5.89, "resistivity_times_mean_free_path_along_worst_axis_1e-16_ohm_m2": 7.57}, "ground_state": {"method": "r²SCAN", "program": "dft", "energy_above_hull_meV_per_atom": 29, "magnetic_order": "none"}, "notes_on_the_results": {"notes": ["The plasma frequency is 6.13 eV at 14° from [011], 5.59 at 28° from [1−10] and 5.29 at 11° from [11−1], with a root mean square of 5.68. On their own k-mesh, these sums have 1.05 states per eV and atom at the Fermi level.", "The resistivity times λ is 5.89 × 10⁻¹⁶ Ω m² at 13° from [011], 6.96 at 18° from the normal to the bc plane and 7.57 at 14° from [01−1], with a harmonic mean of 6.73.", "These figures aren't quite converged: between the two densest k-meshes that were used, the lowest, the middle and the highest plasma frequency differ by 0.25, 0.24 and 0.38 eV, and their root mean square by 5%.", "A check of the slopes at some points suggests that the interpolation makes the plasma frequency about 4% too low."]}, "run_times": {"this_property": ["r²SCAN single point with band energies, 32 runs (11 atoms, 336 k-points): from 13 s (bands at 650 k-points) to 63 s (bands at 924 k-points) on 16 vCPUs, summing to 20 min.", "BoltzTraP2, band interpolation and Boltzmann transport, 3 runs (11 atoms, 12 bands): from 3 s (246 irreducible k-points) to 19 s (1,951 irreducible k-points) on 4 vCPUs (AMD EPYC), summing to 26 s.", "BoltzTraP2, band interpolation and Boltzmann transport, 2 runs (11 atoms, 12 bands): 4.1 min (5,548 irreducible k-points) and 13 min (15,718 irreducible k-points) on 32 vCPUs.", "Together these used 14 vCPU-hours."]}}